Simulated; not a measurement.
{"formula": "HfZrPd", "space_group": "I4mm", "property": "plasma frequency and Fermi velocity", "method": {"name": "r²SCAN", "program": "The DFT code and BoltzTraP2 26.3.1", "known_error": "In our tests on 28 metals, its plasma frequencies missed the measured ones by 13% in the median and were mostly too high, most of all in the magnets Fe and FeSn, at 1.7 and 2.6 times the measured."}, "notes": ["BoltzTraP2 interpolated the bands from 302 irreducible k-points. The sums over the Fermi surface are at 300 K, without spin–orbit coupling. The plasma frequency is Drude's, unscreened. All electrons are taken to have one mean free path λ, which isn't calculated. Correlations that make electrons heavier are left out."], "values": {"plasma_frequency_eV": 4.59, "rms_fermi_velocity_1e5_m_per_s": 5.09, "resistivity_times_mean_free_path_1e-16_ohm_m2": 12.4, "lowest_plasma_frequency_eV": 4.35, "highest_plasma_frequency_eV": 4.7, "resistivity_times_mean_free_path_along_best_axis_1e-16_ohm_m2": 12.1, "resistivity_times_mean_free_path_along_worst_axis_1e-16_ohm_m2": 13.1}, "structure": {"cell": {"a": 3.295, "c": 10.868}, "sites": [["Hf", "2a", 0, 0, 0], ["Zr", "2a", 0, 0, 0.3145], ["Pd", "2a", 0, 0, 0.6502]], "relaxed_in": "r²SCAN", "starting_structure": "a calculated one from the Alexandria database"}, "ground_state": {"method": "r²SCAN", "program": "dft", "energy_above_hull_meV_per_atom": 0, "magnetic_order": "none"}, "notes_on_the_results": {"notes": ["The plasma frequency is 4.70 eV in the ab plane and 4.35 along c, with a root mean square of 4.59. On their own k-mesh, these sums have 0.61 states per eV and atom at the Fermi level.", "The resistivity times λ is 12.1 × 10⁻¹⁶ Ω m² in the ab plane and 13.1 along c, with a harmonic mean of 12.4."]}, "run_times": {"this_property": ["r²SCAN single point with band energies, 3 runs (3 atoms, 800 k-points): from 11 s (bands at 117 k-points) to 18 s (bands at 320 k-points) on 4 vCPUs (AMD EPYC), summing to 45 s.", "BoltzTraP2, band interpolation and Boltzmann transport, 2 runs (3 atoms): 6 s (2 bands, 117 irreducible k-points) and 7 s (3 bands, 302 irreducible k-points) on 4 vCPUs (AMD EPYC).", "Together these used 3.9 vCPU-minutes."]}}